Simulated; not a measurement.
{"fragment": "Si2", "formula": "Si2", "face": "CsCl-type RuSi(110)", "about": "Part of a survey of atoms and small clusters of C, B, Si and P, some with N or O, which a precursor or co-reactant might leave in the thermal atomic layer deposition of RuSi on itself. The slab was cut from the crystal at rev-vdW-DF2's lattice (a = 2.931 Å), and is 6.3 Å thick, with its lowest 50% of atoms held and Ru and Si outermost. In rev-vdW-DF2 it had the lowest surface energy of 8 endings of 5 low-index faces that aren't polar, each in its smallest cell, at chemical potentials midway between those of the film's equilibria with its two neighbouring solids. In rev-vdW-DF2's tests of this slab with Cl, CO and an adatom, a finer k-mesh than the energies' moved an energy of adsorption by up to 0.03 eV (1.5%), a wider cell (where the site was the same) by 0.02 eV (1.1%), and more held layers by 0.04 eV (2.2%), where the percentages are of those energies' mean size. The film is taken to be this form of the crystal, though it may grow in another, or be amorphous.", "method": "Plane-wave PAW DFT. rev-vdW-DF2 made the structures and vibrations, from starts that learned potentials proposed, and r²SCAN+rVV10, optB88-vdW and RPBE are single points on those structures. optB88-vdW is close kin to rev-vdW-DF2, so their agreement shows little, and RPBE has no dispersion, so it binds large fragments too weakly. A star marks what is adsorbed. Each fragment is alone in its cell on a clean face, where a film that grows is crowded and rough. Energies are electronic, with no zero-point energy unless they say so. The slab is Ru32Si32, with its lowest 32 atoms held, in a cell of 0.97 nm² by 20 Å, with a dipole correction. Its k-mesh is 2×2 shifted for structures and 3×3 for energies, which are extrapolated from a Gaussian smearing of 0.2 eV. Each energy had a search for lower electronic states. rev-vdW-DF2's also tested for a magnet, and the other methods have spin only where it found one. Free molecules and solids were relaxed in rev-vdW-DF2 too, in cells and meshes of their own, and each method has one cutoff for them and the slab. Atoms count as bonded within 1.22 times the sum of their covalent radii plus 0.1 Å, and hollows of different stacking aren't told apart. Wavenumbers are with the slab held still, so by the reduced mass the stretch of a bond to one of its atoms is too low, by up to about half where that atom is much the lighter.", "search": "The learned potential PET-MAD relaxed 40 starts, which were made by docking it at random sites. It then tried 16 changes to the lowest. Another learned potential relaxed 48 more starts. DFT relaxed 2 of the proposed structures.", "known_errors": ["Against 9 binding energies of H, O and small molecules on Ru, Rh and Ir, derived from measurements, the mean absolute error was 0.33 eV (29% of the mean size) in rev-vdW-DF2, 0.49 (43%) in r²SCAN+rVV10, 0.33 (29%) in optB88-vdW and 0.29 (25%) in RPBE. In rev-vdW-DF2, all of them were too strong. RPBE's error is mostly that of NH₃ and two alkanes, which it binds too weakly or not at all. In rev-vdW-DF2, 7 differences between them of over 0.2 eV (0.61 on average) were 25% off, and 100% had the right sign. So rev-vdW-DF2 missed our pass mark (0.2 eV and 25%, with differences under 50% off and 85% right in sign). Trends between faces are barely tested. No measured case had a halogen, a precursor or a large ligand, or was on Mo or a compound.", "No measured case had B, Si, P, a bare cluster or a C–C scission, and the error in an energy of formation grows with each atom.", "A random 75 early fragments were searched again, about three times as hard and from another seed. In rev-vdW-DF2 that found a state over 0.1 eV lower (3% of a mean formation energy) in 6 of them, by at most 0.8 eV. The larger ones among them had had about 50 to 65 starts on PET-MAD, where later ones have 112."], "formation_energy_eV": {"reaction": "2 SiH4(g) → Si2* + 4 H2(g)", "rev-vdW-DF2": -0.48, "r²SCAN+rVV10": -0.3, "optB88-vdW": -0.19, "RPBE": 0.16, "range": "0.64 eV, 227% of their mean size (0.29 eV without RPBE)", "signs": "differ, but only by RPBE's"}, "formation_energy_per_atom_eV": {"rev-vdW-DF2": -0.24, "r²SCAN+rVV10": -0.15, "optB88-vdW": -0.1, "RPBE": 0.08}, "in_rev-vdW-DF2": {"bonded": "Si to 2 Ru and 1 Si (×2)", "bonds_to_the_slab_Å": {"Si1–Si(s)": [2.36], "Si1–Ru(s)": [2.47, 2.47], "Si2–Si(s)": [2.35], "Si2–Ru(s)": [2.47, 2.47]}, "own_bonds_Å": {"Si1–Si2": 2.55}, "bader_charge_e": 0.56, "bader_charges_e": {"Si1": 0.28, "Si2": 0.28}, "work_function_eV": {"clean": 5.14, "with_it": 4.98}, "d_band_centre_of_the_bonded_atoms_when_clean_eV": -1.33, "largest_move_of_a_slab_atom_Å": 0.27, "wavenumbers_cm-1": "178 190 191 251 303 314", "poses_and_their_eV_above_it_on_the_structures_mesh": [["Si to 2 Ru and 1 Si (×2)", 0.0], ["Si to 2 Ru and 1 Si; Si to 2 Ru and 2 Si", 0.23]], "structure_Å": "Si1 0.00 0.00 1.71; Si2 -2.08 1.47 1.71; Si(s) -1.04 0.73 -0.27; Ru(s) -0.15 -1.70 -0.07; Ru(s) 1.55 0.71 -0.07; Ru(s) -1.92 3.17 -0.07; Ru(s) -3.63 0.76 -0.07"}, "run_times": ["a search for a fragment's poses with the learned potential PET-MAD (66 atoms): 77 s on 16 vCPUs (AMD EPYC).", "relaxations with a learned potential, and not DFT (66 atoms): 2 s on one shared H100.", "rev-vdW-DF2 relaxation of a slab, 3 runs (64 to 66 atoms): 22 to 39 s each on 16 vCPUs (AMD EPYC).", "rev-vdW-DF2 single point on a slab, with a search for lower electronic states, 3 runs (64 to 66 atoms): 17 to 301 s each on 16 vCPUs (AMD EPYC).", "r²SCAN+rVV10 single point on a slab, with a search for lower electronic states, 2 runs (64 to 66 atoms): 90 to 117 s each on 16 vCPUs (AMD EPYC, Intel Xeon).", "optB88-vdW single point on a slab, with a search for lower electronic states, 2 runs (64 to 66 atoms): 24 to 28 s each on 16 vCPUs (AMD EPYC).", "RPBE single point on a slab, with a search for lower electronic states, 2 runs (64 to 66 atoms): 24 to 29 s each on 16 vCPUs (AMD EPYC, Intel Xeon).", "rev-vdW-DF2 force constants of an adsorbate by finite differences in the DFT code (66 atoms): 133 s on 16 vCPUs (Intel Xeon)."]}